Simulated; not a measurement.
{"series": "Selective deposition: a molecule's loss from a layer of BuCCH [1-hexyne] on bare W(110), by each co-reactant", "what_changes": "the co-reactant", "about": "These values are gathered from the members' own records, and the series may have further members that aren't given here. A pair of members is compared in the methods that have both. The methods disagree on it if two put it in opposite orders, each by more than any stated margin, and it's otherwise too close to tell if one is within that margin. Signs are counted likewise. A percentage is null where the mean size is within the margin. Agreement between methods doesn't show that they're right.", "quantities": [{"quantity": "the energy of the fastest reaction's top, from the reactants, in eV", "methods_and_checks": ["Each member is the first loss from one small, full layer, of a molecule from its better-held half (or of the nearest pairs, for a disulfide). A molecule's going back as it came is left out of the losses by heat. Which sorts were searched depends on what lies near those molecules, such as a proton of the face's, so a difference between members may be their packings' doing. A lower path, or another reaction altogether, may exist. Plane-wave PAW DFT on slabs in the DFT code. Learned potentials proposed the structures, r²SCAN+rVV10 converged them, and any other method is a single point on those. Energies have no zero-point terms. The fastest of the searched reactions is taken for each member, by transition-state theory at 250 °C and 10 Pa, so its sort can change along the series. No rate can exceed the gas's collisions with a site. A star marks what is bound to the surface, and an amorphous face is one small patch, whose sites may not be typical. A product can fall back until its by-product leaves, or until a further step uses it up, which is assumed to take a second. An H atom that splits off an arriving molecule on a metal is assumed not to return. This method's transition states missed our check against measurements: r²SCAN+rVV10 put 18 of 19, mostly of small molecules on silicon and metals, lower against the gas than experiments do, and was off by 0.38 eV on average (76% of their mean size, or 3.7 decades in a rate at 250 °C), and rev-vdW-DF2 by 0.30 eV (59%). A second check judged r²SCAN+rVV10's mean errors by pass marks that we fixed beforehand. Its measurements are mostly of small molecules, and its desorptions mostly of weakly bound ones, near 200 K. The 55 free-energy barriers to desorption from metals were 22% off, mostly too high, which passes, but is no better than guessing one value for all (rev-vdW-DF2 was 30% off, mostly too low, and misses). Without Au and Ag r²SCAN+rVV10's error is 32%, which would miss. The 31 on bare oxides and graphite were 18% off, which passes (rev-vdW-DF2 was 29% off, and misses). The 20 prefactors of desorption were 1.5 decades off, mostly too high, which only just passes, but is no better than guessing one value for all. The 16 free-energy barriers to a first reaction on metals were 26% off, mostly too low, which misses (rev-vdW-DF2 was 26% off, mostly too low, and misses). The 14 free-energy barriers to a layer's decomposition on metals were 51% off, mostly too high, which misses, and is no better than guessing one value for all (rev-vdW-DF2 was 50% off, and misses). The worst was four times too high, in a perfect layer that left its fragments no free site, and 3 more layers gave no value. The 10 chances that a precursor reacts at a collision were 4.2 decades off, too high in 8, which misses, and is no better than guessing one value for all (rev-vdW-DF2 was 4.0 decades off, too high in 8, and misses). About half of those references are our estimates from the dose that saturates a face, whereas the calculation is for its best site. The 12 chances that H₂ or CH₄ reacts at a collision with a metal were 1.6 decades off, too high in 12, which passes (rev-vdW-DF2 was 1.0 decades off, too high in 10, and passes). The 43 full layers' densities were 27% off, which misses. On metals the outcome was right for 42 of 43 molecules that react on heating, and 18 of 27 that leave whole, which misses. Another 5 of its slowest cases hadn't ended. No rate was checked for a precursor of Mo, Ru or Hf, on a native oxide, or for any precursor on a layer. These are calculated steps on ideal slabs, and no forecast of whether or where a film grows, even where the methods agree. A rule that we built on such steps called 22 of 50 published cases of selective deposition rightly (44%), where always saying “no selectivity” gets 25."], "members": [{"member": "H₂O [water]", "note": "C₆H₉* + H₂O → BuCCH + OH*. In r²SCAN+rVV10 its products lie 1.95 eV above that top, which can matter more to its rate. Another path is quicker, but mostly turns back (C₆H₉* + H₂O → BuCCH + OH*). Its cell is the wider one. The layer is crowded, in that its weakest molecule gains 1.4 eV less than a lone one in r²SCAN+rVV10. Any one molecule's loss can relieve that, so a fast loss may only thin the layer. ", "r²SCAN+rVV10": 0.36, "rev-vdW-DF2": 0.47, "optB88-vdW": 0.5}]}, {"quantity": "the fastest reaction's barrier from the bound molecule, in eV", "methods_and_checks": ["Each member is the first loss from one small, full layer, of a molecule from its better-held half (or of the nearest pairs, for a disulfide). A molecule's going back as it came is left out of the losses by heat. Which sorts were searched depends on what lies near those molecules, such as a proton of the face's, so a difference between members may be their packings' doing. A lower path, or another reaction altogether, may exist. Plane-wave PAW DFT on slabs in the DFT code. Learned potentials proposed the structures, r²SCAN+rVV10 converged them, and any other method is a single point on those. Energies have no zero-point terms. The fastest of the searched reactions is taken for each member, by transition-state theory at 250 °C and 10 Pa, so its sort can change along the series. No rate can exceed the gas's collisions with a site. A star marks what is bound to the surface, and an amorphous face is one small patch, whose sites may not be typical. A product can fall back until its by-product leaves, or until a further step uses it up, which is assumed to take a second. An H atom that splits off an arriving molecule on a metal is assumed not to return. This method's transition states missed our check against measurements: r²SCAN+rVV10 put 18 of 19, mostly of small molecules on silicon and metals, lower against the gas than experiments do, and was off by 0.38 eV on average (76% of their mean size, or 3.7 decades in a rate at 250 °C), and rev-vdW-DF2 by 0.30 eV (59%). A second check judged r²SCAN+rVV10's mean errors by pass marks that we fixed beforehand. Its measurements are mostly of small molecules, and its desorptions mostly of weakly bound ones, near 200 K. The 55 free-energy barriers to desorption from metals were 22% off, mostly too high, which passes, but is no better than guessing one value for all (rev-vdW-DF2 was 30% off, mostly too low, and misses). Without Au and Ag r²SCAN+rVV10's error is 32%, which would miss. The 31 on bare oxides and graphite were 18% off, which passes (rev-vdW-DF2 was 29% off, and misses). The 20 prefactors of desorption were 1.5 decades off, mostly too high, which only just passes, but is no better than guessing one value for all. The 16 free-energy barriers to a first reaction on metals were 26% off, mostly too low, which misses (rev-vdW-DF2 was 26% off, mostly too low, and misses). The 14 free-energy barriers to a layer's decomposition on metals were 51% off, mostly too high, which misses, and is no better than guessing one value for all (rev-vdW-DF2 was 50% off, and misses). The worst was four times too high, in a perfect layer that left its fragments no free site, and 3 more layers gave no value. The 10 chances that a precursor reacts at a collision were 4.2 decades off, too high in 8, which misses, and is no better than guessing one value for all (rev-vdW-DF2 was 4.0 decades off, too high in 8, and misses). About half of those references are our estimates from the dose that saturates a face, whereas the calculation is for its best site. The 12 chances that H₂ or CH₄ reacts at a collision with a metal were 1.6 decades off, too high in 12, which passes (rev-vdW-DF2 was 1.0 decades off, too high in 10, and passes). The 43 full layers' densities were 27% off, which misses. On metals the outcome was right for 42 of 43 molecules that react on heating, and 18 of 27 that leave whole, which misses. Another 5 of its slowest cases hadn't ended. No rate was checked for a precursor of Mo, Ru or Hf, on a native oxide, or for any precursor on a layer. These are calculated steps on ideal slabs, and no forecast of whether or where a film grows, even where the methods agree. A rule that we built on such steps called 22 of 50 published cases of selective deposition rightly (44%), where always saying “no selectivity” gets 25."], "members": [{"member": "H₂O [water]", "note": "C₆H₉* + H₂O → BuCCH + OH*. In r²SCAN+rVV10 its products lie 1.95 eV above that top, which can matter more to its rate. Another path is quicker, but mostly turns back (C₆H₉* + H₂O → BuCCH + OH*). Its cell is the wider one. The layer is crowded, in that its weakest molecule gains 1.4 eV less than a lone one in r²SCAN+rVV10. Any one molecule's loss can relieve that, so a fast loss may only thin the layer. ", "r²SCAN+rVV10": 0.81, "rev-vdW-DF2": 0.8, "optB88-vdW": 0.89}]}, {"quantity": "the fastest reaction's effective free-energy barrier G at 250 °C and 10 Pa, in eV, such that its rate for a site is (kT/h) exp(−G/kT)", "methods_and_checks": ["Each member is the first loss from one small, full layer, of a molecule from its better-held half (or of the nearest pairs, for a disulfide). A molecule's going back as it came is left out of the losses by heat. Which sorts were searched depends on what lies near those molecules, such as a proton of the face's, so a difference between members may be their packings' doing. A lower path, or another reaction altogether, may exist. Plane-wave PAW DFT on slabs in the DFT code. Learned potentials proposed the structures, r²SCAN+rVV10 converged them, and any other method is a single point on those. Energies have no zero-point terms. The fastest of the searched reactions is taken for each member, by transition-state theory at 250 °C and 10 Pa, so its sort can change along the series. No rate can exceed the gas's collisions with a site. A star marks what is bound to the surface, and an amorphous face is one small patch, whose sites may not be typical. A product can fall back until its by-product leaves, or until a further step uses it up, which is assumed to take a second. An H atom that splits off an arriving molecule on a metal is assumed not to return. This method's transition states missed our check against measurements: r²SCAN+rVV10 put 18 of 19, mostly of small molecules on silicon and metals, lower against the gas than experiments do, and was off by 0.38 eV on average (76% of their mean size, or 3.7 decades in a rate at 250 °C), and rev-vdW-DF2 by 0.30 eV (59%). A second check judged r²SCAN+rVV10's mean errors by pass marks that we fixed beforehand. Its measurements are mostly of small molecules, and its desorptions mostly of weakly bound ones, near 200 K. The 55 free-energy barriers to desorption from metals were 22% off, mostly too high, which passes, but is no better than guessing one value for all (rev-vdW-DF2 was 30% off, mostly too low, and misses). Without Au and Ag r²SCAN+rVV10's error is 32%, which would miss. The 31 on bare oxides and graphite were 18% off, which passes (rev-vdW-DF2 was 29% off, and misses). The 20 prefactors of desorption were 1.5 decades off, mostly too high, which only just passes, but is no better than guessing one value for all. The 16 free-energy barriers to a first reaction on metals were 26% off, mostly too low, which misses (rev-vdW-DF2 was 26% off, mostly too low, and misses). The 14 free-energy barriers to a layer's decomposition on metals were 51% off, mostly too high, which misses, and is no better than guessing one value for all (rev-vdW-DF2 was 50% off, and misses). The worst was four times too high, in a perfect layer that left its fragments no free site, and 3 more layers gave no value. The 10 chances that a precursor reacts at a collision were 4.2 decades off, too high in 8, which misses, and is no better than guessing one value for all (rev-vdW-DF2 was 4.0 decades off, too high in 8, and misses). About half of those references are our estimates from the dose that saturates a face, whereas the calculation is for its best site. The 12 chances that H₂ or CH₄ reacts at a collision with a metal were 1.6 decades off, too high in 12, which passes (rev-vdW-DF2 was 1.0 decades off, too high in 10, and passes). The 43 full layers' densities were 27% off, which misses. On metals the outcome was right for 42 of 43 molecules that react on heating, and 18 of 27 that leave whole, which misses. Another 5 of its slowest cases hadn't ended. No rate was checked for a precursor of Mo, Ru or Hf, on a native oxide, or for any precursor on a layer. These are calculated steps on ideal slabs, and no forecast of whether or where a film grows, even where the methods agree. A rule that we built on such steps called 22 of 50 published cases of selective deposition rightly (44%), where always saying “no selectivity” gets 25."], "members": [{"member": "H₂O [water]", "note": "C₆H₉* + H₂O → BuCCH + OH*. In r²SCAN+rVV10 its products lie 1.95 eV above that top, which can matter more to its rate. Another path is quicker, but mostly turns back (C₆H₉* + H₂O → BuCCH + OH*). In r²SCAN+rVV10 that rate is 10^-14.5 s⁻¹. Its cell is the wider one. The layer is crowded, in that its weakest molecule gains 1.4 eV less than a lone one in r²SCAN+rVV10. Any one molecule's loss can relieve that, so a fast loss may only thin the layer. ", "r²SCAN+rVV10": 2.85, "rev-vdW-DF2": 2.66, "optB88-vdW": 2.61}]}]}